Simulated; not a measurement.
{"formula": "CsGaTe2", "space_group": "C2/c", "property": "surface energy and band edges", "of": {"face": "(1 1 0)", "termination": "2 Te, with Ga at 0.28 Å beneath it as cut"}, "method": {"name": "r²SCAN+rVV10 on a slab, with HSE06 for the band edges that are marked so", "program": "dft", "known_error": "In our tests on ten faces, ionisation energies were on average 0.4 eV off in HSE06 and 0.8 in r²SCAN, and up to 1.1 and 1.7 too low (MgO), and seven faces' affinities 0.3 and 0.4 eV off on average, and up to 0.9 and 1.2; the surface energy is untested."}, "notes": ["The band edges are the crystal's own, and leave out the face's states in the gap.", "The cut breaks 12.0 Cs–Te (3.82 to 4.22 Å) and 1.3 Ga–Te (2.65 Å) bonds per nm², for the two new faces together.", "The slab is bare and stoichiometric. A learned potential (PET-OMat) chose its cut and starting positions, from which r²SCAN+rVV10 relaxed it, with its middle held. A reconstruction may have been missed.", "The remaining notes are on the crystal's structure and ground state.", "The gap in r²SCAN+rVV10 is typically 20 to 30% too narrow, by our tests.", "With spin–orbit coupling a gap in r²SCAN+rVV10 is usually too narrow, so it needn't be nearer the real one than the gap without."], "caution": "The crystal's structure or ground state is in some doubt; see the notes after the results.", "values": {"surface_energy_J_per_m2": 0.33, "ionisation_energy_eV": 4.68, "electron_affinity_eV": 2.86, "ionisation_energy_hse06_eV": 4.95, "electron_affinity_hse06_eV": 2.66, "gap_at_face_eV": 1.45, "filled_surface_states_above_valence_top_eV": 0.19, "empty_surface_states_below_conduction_bottom_eV": 0.18, "tensile_surface_stress_averaged_over_directions_N_per_m": 0.0, "outer_atoms_move_out_from_slab_middle_A": {"Te": 0.07}}, "structure": {"cell": {"a": 11.857, "b": 11.857, "c": 17.959, "beta": 99.49}, "sites": [["Cs", "8f", 0.0375, 0.1872, 0.4001], ["Cs", "8f", 0.2143, 0.4374, 0.1067], ["Ga", "8f", 0.1038, 0.1887, 0.6703], ["Ga", "8f", 0.1438, 0.4365, 0.8291], ["Te", "4e", 0, 0.4259, 0.25], ["Te", "4e", 0, 0.9485, 0.25], ["Te", "8f", 0.0433, 0.313, 0.9213], ["Te", "8f", 0.2077, 0.0622, 0.5802], ["Te", "8f", 0.2388, 0.1875, 0.2503]], "relaxed_in": "r²SCAN+rVV10", "starting_structure": "a measured one from the Crystallography Open Database", "slab": {"atoms": 96, "thickness_A": 25.0, "surface_cell": {"a": 8.38, "b": 17.96, "gamma": 83.3}}}, "ground_state": {"method": "r²SCAN+rVV10", "program": "dft", "energy_above_hull_meV_per_atom": 0, "magnetic_order": "none"}, "notes_on_the_results": {"notes": ["The values leave out spin–orbit coupling, which takes the crystal's gap from 1.82 to 1.69 eV, and can move both band edges.", "Another cut of this face gives 0.32 J/m².", "The remaining notes are on the crystal's structure and ground state.", "Only estimates put some other structures of this formula higher, so one may still be lower. They rest partly on a stored DFT result in the DFT code's r²SCAN, shifted by a fit to the scale of the DFT code's r²SCAN+rVV10, and partly on a structure that a learned potential relaxed, and DFT didn't.", "The ground state's band edges weren't searched for again with spin–orbit coupling, so its gap with that may be too wide."]}, "run_times": {"this_property": ["The learned potential PET-OMat, first guess at the structure, which DFT may not use (32 atoms): 10 s on 4 vCPUs (Intel Xeon).", "The learned potential PET-OMat, screening and relaxations of candidate slabs, 4 runs: from 2.6 min (at most 128 atoms, 1 face) to 7.5 min (at most 128 atoms, 13 faces) on 16 vCPUs, summing to 18 min.", "r²SCAN+rVV10 relaxation in a fixed cell, 8 runs (cell with vacuum): from 39 s (32 atoms, 4 k-points, 4 steps) to 5.5 min (96 atoms, 6 k-points, 6 steps) on 16 vCPUs (Intel Xeon), summing to 16 min.", "r²SCAN+rVV10 single point, 19 runs: from 15 s (32 atoms, 18 k-points) to 13 min (96 atoms, 21 k-points, cell with vacuum) on 16 vCPUs (Intel Xeon), summing to 39 min.", "r²SCAN+rVV10 single point with band energies, 5 runs: from 10 s (32 atoms, 9 k-points, bands at 1 k-point) to 9.7 min (96 atoms, 6 k-points, bands at 17 k-points, cell with vacuum) on 16 vCPUs (Intel Xeon), summing to 22 min.", "HSE06 single point with band energies (32 atoms, 4 k-points, bands at 2 k-points): 50 s on 32 vCPUs (Intel Xeon).", "HSE06 single point, 4 runs (cell with vacuum): from 87 s (32 atoms, 4 k-points) to 6.0 min (64 atoms, 2 k-points) on 16 vCPUs (Intel Xeon), summing to 18 min.", "Together these used 31 vCPU-hours.", "These runs were for 5 cuts of its faces together."]}}